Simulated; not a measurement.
{"fragment": "Al(CH3CH(CH3)O)I", "formula": "AlC3H7OI", "face": "γ-TiAl(110)", "about": "Part of a network of reactions for the thermal atomic layer deposition of TiAl on itself. The slab was cut from the crystal at rev-vdW-DF2's lattice (a = 2.808, c = 4.064 Å), and is 8.4 Å thick, with its lowest 57% of atoms held and Al outermost. Its indices are those of the usual four-atom cell, whose a is √2 times that one. In rev-vdW-DF2 it had the lowest surface energy, by only 1 to 3%, of 8 endings of 5 low-index faces that aren't polar, each in its smallest cell, at chemical potentials midway between those of the film's equilibria with its two neighbouring solids. In rev-vdW-DF2's tests of this slab with Cl, CO and an adatom, a finer k-mesh than the energies' moved an energy of adsorption by up to 0.02 eV (1.3%), a wider cell (where the site was the same) by 0.02 eV (1.4%), and more held layers by 0.09 eV (6.0%), where the percentages are of those energies' mean size. The film is taken to be this form of the crystal, though it may grow in another, or be amorphous. The clean slab has no moment in rev-vdW-DF2, but r²SCAN+rVV10 has a magnetic state that is 5 meV an atom lower, which isn't used.", "method": "Plane-wave PAW DFT. rev-vdW-DF2 made the structures and vibrations, from starts that learned potentials proposed, and r²SCAN+rVV10, optB88-vdW and RPBE are single points on those structures. optB88-vdW is close kin to rev-vdW-DF2, so their agreement shows little, and RPBE has no dispersion, so it binds large fragments too weakly. A star marks what is adsorbed. Each fragment is alone in its cell on a clean face, where a film that grows is crowded and rough. Energies are electronic, with no zero-point energy unless they say so. The slab is Al48Ti36, with its lowest 48 atoms held, in a cell of 1.37 nm² by 27.5 Å, with a dipole correction. Its k-mesh is 2×2 shifted for structures and 3×3 for energies, which are extrapolated from a Gaussian smearing of 0.2 eV. Each energy had a search for lower electronic states. rev-vdW-DF2's also tested for a magnet, and the other methods have spin only where it found one. Free molecules and solids were relaxed in rev-vdW-DF2 too, in cells and meshes of their own, and each method has one cutoff for them and the slab. Atoms count as bonded within 1.22 times the sum of their covalent radii plus 0.1 Å, and hollows of different stacking aren't told apart. Wavenumbers are with the slab held still, so by the reduced mass the stretch of a bond to one of its atoms is too low, by up to about half where that atom is much the lighter.", "search": "The learned potential PET-MAD relaxed 112 starts, which were made by docking it at random sites. It then tried 96 changes to the lowest. Another learned potential relaxed 144 more starts. DFT relaxed 5 of the proposed structures.", "known_errors": ["Against 9 binding energies of H, O and small molecules on Ru, Rh and Ir, derived from measurements, the mean absolute error was 0.33 eV (29% of the mean size) in rev-vdW-DF2, 0.49 (43%) in r²SCAN+rVV10, 0.33 (29%) in optB88-vdW and 0.29 (25%) in RPBE. In rev-vdW-DF2, all of them were too strong. RPBE's error is mostly that of NH₃ and two alkanes, which it binds too weakly or not at all. In rev-vdW-DF2, 7 differences between them of over 0.2 eV (0.61 on average) were 25% off, and 100% had the right sign. So rev-vdW-DF2 missed our pass mark (0.2 eV and 25%, with differences under 50% off and 85% right in sign). Trends between faces are barely tested. No measured case had a halogen, a precursor or a large ligand, or was on Mo or a compound.", "In all 26 whole reactions that were checked against tabulated enthalpies (of metal halides, carbonyls and RuO₄), all four methods put the way from the gaseous precursor to the film too far uphill, by a mean 1.6 to 1.9 eV a molecule (47% to 57% of the mean size). Their spread doesn't show this error, and how it's shared among the steps is unknown.", "A random 75 early fragments were searched again, about three times as hard and from another seed. In rev-vdW-DF2 that found a state over 0.1 eV lower (3% of a mean formation energy) in 6 of them, by at most 0.8 eV. The larger ones among them had had about 50 to 65 starts on PET-MAD, where later ones have 112."], "first_starts_that_became_something_else_on_PET-MAD": {"Al(CH3CH(CH3)O)* + I*": 14}, "formation_energy_eV": {"reaction": "Al(solid) + 3 CH4(g) + H2O(g) + HI(g) → Al(CH3CH(CH3)O)I* + 4 H2(g)", "rev-vdW-DF2": -1.71, "r²SCAN+rVV10": -1.66, "optB88-vdW": -1.98, "RPBE": -0.2, "range": "1.78 eV, 128% of their mean size (0.32 eV without RPBE)", "signs": "agree"}, "in_rev-vdW-DF2": {"bonded": "Al to 4 Al and 1 Ti; O to 1 Al", "bonds_to_the_slab_Å": {"Al1–Ti(s)": [2.6], "Al1–Al(s)": [2.74, 2.84, 2.87, 2.95], "O12–Al(s)": [1.92]}, "own_bonds_Å": {"C2–C6": 1.52, "C6–C8": 1.52, "Al1–O12": 1.85, "C6–O12": 1.47, "Al1–I13": 2.58}, "bader_charge_e": -0.74, "bader_charges_e": {"Al1": 0.94, "C2": 0.02, "C6": 0.45, "C8": 0.02, "O12": -1.47, "I13": -0.72}, "work_function_eV": {"clean": 4.29, "with_it": 4.13}, "d_band_centre_of_the_bonded_atoms_when_clean_eV": 1.13, "largest_move_of_a_slab_atom_Å": 0.23, "poses_and_their_eV_above_it_on_the_structures_mesh": [["Al to 4 Al and 1 Ti; O to 1 Al", 0.0], ["Al to 4 Al and 1 Ti; O to 1 Al", 0.02]], "structure_Å": "Al1 0.00 0.00 1.30; C2 3.28 -1.63 3.36; H3 3.57 -1.93 4.37; H4 3.78 -0.68 3.12; H5 3.65 -2.40 2.66; C6 1.77 -1.49 3.26; H7 1.43 -0.71 3.96; C8 1.03 -2.78 3.54; H9 -0.06 -2.65 3.43; H10 1.35 -3.58 2.85; H11 1.23 -3.12 4.57; O12 1.42 -1.00 1.93; I13 -1.20 0.93 3.37; Ti(s) -0.05 0.12 -1.30; Al(s) 2.11 -1.33 0.17; Al(s) -2.18 -1.28 -0.01; Al(s) 2.02 1.54 -0.05; Al(s) -2.19 1.51 0.01"}, "run_times": ["a search for a fragment's poses with the learned potential PET-MAD (97 atoms): 660 s on 16 vCPUs (AMD EPYC).", "relaxations with a learned potential, and not DFT (97 atoms): 32 s on one shared H100.", "rev-vdW-DF2 relaxation of a slab, 6 runs (84 to 97 atoms): 24 to 442 s each on 16 vCPUs (AMD EPYC, Intel Xeon).", "rev-vdW-DF2 single point on a slab, with a search for lower electronic states, 3 runs (84 to 97 atoms): 22 to 315 s each on 16 vCPUs (AMD EPYC).", "r²SCAN+rVV10 single point on a slab, with a search for lower electronic states, 2 runs (84 to 97 atoms): 122 to 138 s each on 16 vCPUs (AMD EPYC).", "optB88-vdW single point on a slab, with a search for lower electronic states, 2 runs (84 to 97 atoms): 37 to 596 s each on 16 vCPUs (AMD EPYC, Intel Xeon).", "RPBE single point on a slab, with a search for lower electronic states, 2 runs (84 to 97 atoms): 27 to 40 s each on 16 vCPUs (AMD EPYC).", "rev-vdW-DF2 force constants of an adsorbate by finite differences in the DFT code, 3 runs (97 atoms): 452 to 1,981 s each on 16 vCPUs (AMD EPYC, Intel Xeon)."]}